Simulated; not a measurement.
{"formula": "AgAuSn", "space_group": "R-3m", "property": "Bader charges", "method": {"name": "r²SCAN, with Bader's analysis of the density", "program": "our DFT code", "known_error": "In our tests on over 100 crystals, our DFT code's and VASP's mean charges of an element differed by 0.01 e in the median, and by about 0.3 e at most, in perchlorates, where our DFT code's match a calculation with all the electrons."}, "notes": ["Sites are numbered by element in the order of the structure's list, and are given only where an element's atoms differ by 0.05 e or more.", "A Bader charge is not an oxidation state: in a salt it's usually smaller, and in an alloy it also counts how the atoms share the space.", "Our own script averages the atoms' charges, and gives any maximum of the density on a bond between two like atoms of a non-metal or metalloid to those atoms.", "Electrons between the atoms, as in an electride, count as an atom's unless the density has a maximum there.", "The values leave out spin–orbit coupling."], "structure": {"cell": {"a": 4.573, "c": 21.606}, "sites": [["Ag", "3a", 0, 0, 0], ["Ag", "3b", 0, 0, 0.5], ["Au", "6c", 0, 0, 0.1256], ["Sn", "6c", 0, 0, 0.2617]], "relaxed_in": "r²SCAN", "starting_structure": "a calculated one from the Alexandria database"}, "values": {"mean_charges_e": {"Ag": 0.05, "Au": -0.6, "Sn": 0.55}, "charges_of_unlike_sites_e": {"Ag1": -0.05, "Ag2": 0.15}, "mean_basin_volumes_Å3": {"Ag": 19.7, "Au": 21.3, "Sn": 24.3}}, "ground_state": {"method": "r²SCAN", "program": "our DFT code", "energy_above_hull_meV_per_atom": 75, "magnetic_order": "none"}, "run_times": {"this_property": ["Our DFT code, r²SCAN single point with Bader charges (6 atoms, 864 k-points): 26 s on 4 vCPUs (Intel Xeon)."]}}